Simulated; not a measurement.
{"formula": "Rb2Sr2(CO3)3", "space_group": "I2_13", "property": "infrared spectrum", "method": {"name": "r²SCAN, from the harmonic vibrations at Γ and the Born charges", "program": "dft", "known_error": "In our tests of r²SCAN on 200 measured infrared and Raman lines of 41 crystals, half of the frequencies were within 1.6% and nine in ten within 7%, soft ones worst, but no intensity was compared with a measurement."}, "notes": ["By symmetry, the optical modes are 7A + 7E, seen in Raman spectra alone; and 24T, seen in both Raman and infrared spectra.", "Only a few kinds of bond are examined in naming a mode's motion, so it may also stretch others.", "The lines are at their harmonic, transverse frequencies. Stability away from Γ wasn't calculated. Intensities are areas, averaged over directions and for a mole of the formula as it's written. A relative one has the largest as 100, and is null where symmetry forbids the line. Only the main shares of the kinetic energy are given.", "The remaining notes are on the crystal's structure and ground state.", "The gap in r²SCAN is typically 20 to 30% too narrow, by our tests."], "structure": {"cell": {"a": 9.836}, "sites": [["Rb", "8a", 0.3106, 0.3106, 0.3106], ["Sr", "8a", 0.0404, 0.0404, 0.0404], ["C", "12b", 0.3413, 0, 0.25], ["O", "12b", 0.4732, 0, 0.25], ["O", "24c", 0.0193, 0.362, 0.2772]], "relaxed_in": "r²SCAN", "starting_structure": "a calculated one from the Materials Project"}, "values": {"infrared_active_lines": 24, "strongest_line_cm-1": 1416, "its_intensity_km_per_mol": 4764, "total_intensity_km_per_mol": 9327, "highest_polar_longitudinal_frequency_cm-1": 1513, "lines": [{"frequency_cm-1": 47, "symmetry": "T", "relative_intensity": 0, "raman_active": true, "kinetic_energy": "Rb 70%, O 26%"}, {"frequency_cm-1": 77, "symmetry": "T", "relative_intensity": 0, "raman_active": true, "kinetic_energy": "Rb 53%, Sr 30%, O 16%"}, {"frequency_cm-1": 77, "symmetry": "A", "relative_intensity": null, "raman_active": true, "kinetic_energy": "Rb 79%, O 19%"}, {"frequency_cm-1": 81, "symmetry": "T", "relative_intensity": 0, "raman_active": true, "kinetic_energy": "Rb 44%, Sr 37%, O 17%"}, {"frequency_cm-1": 88, "symmetry": "E", "relative_intensity": null, "raman_active": true, "kinetic_energy": "Rb 88%"}, {"frequency_cm-1": 93, "symmetry": "T", "relative_intensity": 0, "raman_active": true, "kinetic_energy": "Rb 40%, Sr 33%, O 25%"}, {"frequency_cm-1": 99, "symmetry": "A", "relative_intensity": null, "raman_active": true, "kinetic_energy": "Sr 74%"}, {"frequency_cm-1": 111, "symmetry": "T", "relative_intensity": 4, "raman_active": true, "kinetic_energy": "O 63%, Sr 15%, Rb 15%"}, {"frequency_cm-1": 122, "symmetry": "T", "relative_intensity": 1, "raman_active": true, "kinetic_energy": "O 77%"}, {"frequency_cm-1": 139, "symmetry": "E", "relative_intensity": null, "raman_active": true, "kinetic_energy": "Sr 55%, O 34%"}, {"frequency_cm-1": 142, "symmetry": "T", "relative_intensity": 4, "raman_active": true, "kinetic_energy": "O 69%", "motion": "shifts CO₃ groups"}, {"frequency_cm-1": 142, "symmetry": "T", "relative_intensity": 0, "raman_active": true, "kinetic_energy": "O 52%, Sr 22%, Rb 22%"}, {"frequency_cm-1": 158, "symmetry": "T", "relative_intensity": 0, "raman_active": true, "kinetic_energy": "O 86%", "motion": "turns CO₃ groups"}, {"frequency_cm-1": 169, "symmetry": "A", "relative_intensity": null, "raman_active": true, "kinetic_energy": "O 60%, Sr 23%"}, {"frequency_cm-1": 171, "symmetry": "T", "relative_intensity": 0, "raman_active": true, "kinetic_energy": "O 59%, Sr 33%"}, {"frequency_cm-1": 176, "symmetry": "T", "relative_intensity": 0, "raman_active": true, "kinetic_energy": "O 81%", "motion": "turns CO₃ groups"}, {"frequency_cm-1": 176, "symmetry": "E", "relative_intensity": null, "raman_active": true, "kinetic_energy": "O 78%", "motion": "shifts CO₃ groups"}, {"frequency_cm-1": 181, "symmetry": "T", "relative_intensity": 5, "raman_active": true, "kinetic_energy": "O 79%", "motion": "shifts CO₃ groups"}, {"frequency_cm-1": 206, "symmetry": "A", "relative_intensity": null, "raman_active": true, "kinetic_energy": "O 84%", "motion": "shifts CO₃ groups"}, {"frequency_cm-1": 207, "symmetry": "T", "relative_intensity": 12, "raman_active": true, "kinetic_energy": "O 63%, Sr 23%", "motion": "shifts CO₃ groups"}, {"frequency_cm-1": 218, "symmetry": "E", "relative_intensity": null, "raman_active": true, "kinetic_energy": "O 62%, Sr 32%"}, {"frequency_cm-1": 227, "symmetry": "T", "relative_intensity": 3, "raman_active": true, "kinetic_energy": "O 83%", "motion": "turns CO₃ groups"}, {"frequency_cm-1": 247, "symmetry": "T", "relative_intensity": 0, "raman_active": true, "kinetic_energy": "O 80%", "motion": "shifts CO₃ groups"}, {"frequency_cm-1": 700, "symmetry": "T", "relative_intensity": 1, "raman_active": true, "kinetic_energy": "O 93%", "motion": "bends CO₃ groups"}, {"frequency_cm-1": 701, "symmetry": "E", "relative_intensity": null, "raman_active": true, "kinetic_energy": "O 93%", "motion": "bends CO₃ groups"}, {"frequency_cm-1": 702, "symmetry": "A", "relative_intensity": null, "raman_active": true, "kinetic_energy": "O 93%", "motion": "bends CO₃ groups"}, {"frequency_cm-1": 703, "symmetry": "T", "relative_intensity": 0, "raman_active": true, "kinetic_energy": "O 92%", "motion": "bends CO₃ groups"}, {"frequency_cm-1": 707, "symmetry": "T", "relative_intensity": 0, "raman_active": true, "kinetic_energy": "O 92%", "motion": "bends CO₃ groups"}, {"frequency_cm-1": 873, "symmetry": "T", "relative_intensity": 2, "raman_active": true, "kinetic_energy": "C 81%, O 19%", "motion": "bends CO₃ groups"}, {"frequency_cm-1": 875, "symmetry": "T", "relative_intensity": 1, "raman_active": true, "kinetic_energy": "C 81%, O 19%", "motion": "bends CO₃ groups"}, {"frequency_cm-1": 1078, "symmetry": "T", "relative_intensity": 0, "raman_active": true, "kinetic_energy": "O 100%", "motion": "stretches C–O symmetrically"}, {"frequency_cm-1": 1083, "symmetry": "A", "relative_intensity": null, "raman_active": true, "kinetic_energy": "O 100%", "motion": "stretches C–O symmetrically"}, {"frequency_cm-1": 1083, "symmetry": "E", "relative_intensity": null, "raman_active": true, "kinetic_energy": "O 100%", "motion": "stretches C–O symmetrically"}, {"frequency_cm-1": 1416, "symmetry": "T", "relative_intensity": 100, "raman_active": true, "kinetic_energy": "C 72%, O 28%", "motion": "stretches C–O antisymmetrically"}, {"frequency_cm-1": 1420, "symmetry": "E", "relative_intensity": null, "raman_active": true, "kinetic_energy": "C 72%, O 28%", "motion": "stretches C–O antisymmetrically"}, {"frequency_cm-1": 1447, "symmetry": "A", "relative_intensity": null, "raman_active": true, "kinetic_energy": "C 71%, O 28%", "motion": "stretches C–O antisymmetrically"}, {"frequency_cm-1": 1456, "symmetry": "T", "relative_intensity": 58, "raman_active": true, "kinetic_energy": "C 74%, O 26%", "motion": "stretches C–O antisymmetrically"}, {"frequency_cm-1": 1503, "symmetry": "T", "relative_intensity": 1, "raman_active": true, "kinetic_energy": "C 72%, O 28%", "motion": "stretches C–O antisymmetrically"}]}, "ground_state": {"method": "r²SCAN", "program": "dft", "energy_above_hull_meV_per_atom": 1, "magnetic_order": "none"}, "notes_on_the_results": {"notes": ["The Born charges, as means over directions and each element's atoms, are 1.26 for Rb, 2.48 for Sr, 2.04 for C and −1.51 for O. A line's dipole needn't follow from the mean Born charges, since their principal values run from 0.20 to 3.12 for C and from −2.48 to −0.81 for O. A flat surface's strongest phonon polariton, at which the permittivity is −1, lies at 1489 cm⁻¹, and most of its motion is that of lines of higher frequency than the one at 1416 cm⁻¹."]}, "run_times": {"this_property": ["r²SCAN DFPT Γ-point phonons, permittivity and Born charges with their ground state (32 atoms, 3×3×3 k-mesh, further k-points of its own for the field's response): 82 s on 16 vCPUs (AMD EPYC)."]}}